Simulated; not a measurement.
{"formula": "Mg3Al2Si3O12", "space_group": "Ia-3d", "property": "electronic permittivity and Born charges", "method": {"name": "HSE06 perturbation theory, with the ions held, on the structure from r²SCAN", "program": "dft", "known_error": "In our tests of HSE06 on 19 crystals without moments, the electronic permittivity was typically 2% from the measured one, and at worst 35% too low."}, "notes": ["The indices and the reflectance, at normal incidence, hold well below the gap and above the vibrations, and the polarisability is by Clausius and Mossotti's relation.", "Tensors have x along a and y in the plane of a and b, and a Born tensor is that of the atom at its site's listed position, with a row for each direction of the field.", "The structure's stability wasn't tested in HSE06.", "The remaining notes are on the crystal's structure and ground state.", "The gap in r²SCAN is typically 20 to 30% too narrow, by our tests."], "values": {"electronic_permittivity": 2.88, "refractive_index": 1.7, "principal_refractive_indices": [1.698, 1.698, 1.698], "birefringence": 0.0, "reflectance_below_the_gap": 0.067, "electronic_polarisability_Å3_per_formula_unit": 17.3, "electronic_permittivity_tensor": [[2.88, 0, 0], [0, 2.88, 0], [0, 0, 2.88]], "born_charges_e": [{"site": "Mg", "mean": 2.28, "tensor": [[2.42, 0, 0], [0, 2.2, 0.21], [0, 0.21, 2.2]]}, {"site": "Al", "mean": 3.12, "tensor": [[3.12, -0.22, -0.14], [-0.14, 3.12, -0.22], [-0.22, -0.14, 3.12]]}, {"site": "Si", "mean": 3.1, "tensor": [[3.21, 0, 0], [0, 3.04, -0.07], [0, 0.07, 3.04]]}, {"site": "O", "mean": -1.86, "tensor": [[-1.79, 0.07, 0.33], [0.12, -1.63, -0.1], [0.36, -0.12, -2.16]]}]}, "measured": ["The measured refractive index is 1.714, for sodium light, at 298 K, by matching an immersion liquid, on synthetic crystals (Skinner, 1956).", "An index that is measured with visible or near-infrared light lies above its long-wavelength limit, and the more so the nearer the light is to the gap.", "Measured: refractive index 1.714 (pyrope, at 589 nm, approximate).", "Measured: refractive index 1.714 (at 589 nm).", "Measured: refractive index 1.71 (pyrope, natural gem variety (Cape ruby))."], "structure": {"cell": {"a": 11.449}, "sites": [["Mg", "24c", 0.125, 0, 0.25], ["Al", "16a", 0, 0, 0], ["Si", "24d", 0.375, 0, 0.25], ["O", "96h", 0.033, 0.5506, 0.3467]], "relaxed_in": "r²SCAN", "starting_structure": "a measured one from the Crystallography Open Database"}, "ground_state": {"method": "r²SCAN", "program": "dft", "energy_above_hull_meV_per_atom": 17, "magnetic_order": "none"}, "run_times": {"this_property": ["HSE06 single point (80 atoms, 2×2×2 k-mesh): 31 s on 16 vCPUs (AMD EPYC).", "HSE06 DFPT permittivity and Born charges with their ground state (80 atoms, 2×2×2 k-mesh, further k-points of its own for the field's response): 1.9 min on 32 vCPUs (AMD EPYC).", "Together these used 70 vCPU-minutes."]}}